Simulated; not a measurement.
{"formula": "W", "space_group": "Im-3m", "property": "dilute substitutional solute", "of": {"solute": "Co"}, "method": {"name": "r²SCAN supercell, relaxed in a fixed cell and corrected for its strain", "program": "dft", "known_error": "In pure non-magnetic metals, plain r²SCAN missed 22 measured heats of solution by 0.13 eV on average and up to 0.5, 32 changes of volume by 0.6 Å³ and up to 3.8, with transition metals' the worst, and 18 bindings with a vacancy by 0.07 eV and up to 0.2, and all three heats at saturation were 0.3 to 0.7 eV too high."}, "notes": ["One atom of Co took the place of one of W in a supercell of 54 atoms that repeats every 9.5 Å, and the atoms were relaxed in the fixed cell.", "No site between the atoms was calculated. Each relaxation kept its starting symmetry, so a lower form with less would have been missed. Zero-point motion and the entropy of vibrations are left out.", "The values leave out spin–orbit coupling."], "values": {"replaces": "W", "heat_of_solution_from_its_element_eV": 1.05, "heat_of_solution_at_saturation_eV": 1.05, "change_of_volume_Å3_per_solute_atom": -3.4, "solute_moment_μB": 2.0}, "structure": {"cell": {"a": 3.169}, "sites": [["W", "2a", 0, 0, 0]], "relaxed_in": "r²SCAN", "starting_structure": "a measured one from the Crystallography Open Database"}, "ground_state": {"method": "r²SCAN", "program": "dft", "energy_above_hull_meV_per_atom": 0, "magnetic_order": "none"}, "notes_on_the_results": {"notes": ["Its heat of solution is 1.05 eV, counted from ferromagnetic fcc Co (space group Fm-3m, lower in r²SCAN than its usual form). None of the compounds of Co that were calculated would form first, so the heat at saturation is the same. The higher that is, the less dissolves. r²SCAN puts the magnetic metal Co too low in energy beside many of its compounds, so a heat that is counted from it may be some tenths of an eV too high, above all where the solute loses its moment.", "Relaxing moves the nearest atoms: 14 W by 0.01 Å inwards on average. By the cell's stress and the host's bulk modulus, each atom of Co would shrink the crystal by 3.4 Å³, or 21% of a mean atom's volume. The Co has a moment of 1.96 μB. A real solute's may fluctuate or be screened, which this calculation can't show, and its size and heat depend on it. The cell has a net moment of 2.39 μB, along the solute's."]}, "run_times": {"this_property": ["Choice of a supercell: 3 s on 16 vCPUs (Intel Xeon).", "r²SCAN single point, 3 runs (1 atom, 24×24×24 k-mesh): 5 s each on 4 vCPUs (AMD EPYC), summing to 15 s.", "r²SCAN single point, 2 runs (54 atoms, spin-polarised): 24 s (3×3×3 k-mesh) and 86 s (256 k-points) on 16 vCPUs (AMD EPYC).", "r²SCAN relaxation in a fixed cell, 3 runs (54 atoms, 3×3×3 k-mesh, 4 steps): from 14 s to 32 s (spin-polarised) on 16 vCPUs (AMD EPYC), summing to 63 s.", "Together these used 48 vCPU-minutes.", "Its runs, timed or not, include those on the perfect crystal, but not any shared ones behind its elements' energies and its competing phases."]}}